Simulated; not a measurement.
{"material": "amorphous Ta₉₂Zr₈ oxide", "nominal_atomic_percent": {"O": 71.1, "Ta": 26.59, "Zr": 2.31}, "how_its_cells_were_made": "The learned potential PET-MAD-S 1.6 cooled 6 melts of about 98 atoms (starting temperature 3900 to 4400 K) at 85 to 97 K/ps, with its pressure corrected to DFT's, to 45% of their starting temperature, and then to 300 K in a few ps. VASP, in r²SCAN+rVV10 without spin, then relaxed each glass's atoms and volume at 0 K. Springs kept the hot anions from pairing. So fast a quench leaves more disorder than a real glass has, and the composition may really crystallise or unmix.", "cell": "Number 5 of 6. One cell's values scatter about the glass's.", "atoms_in_the_cell": {"O": 69, "Ta": 26, "Zr": 2}, "structure": {"method": "A learned potential's quench, last relaxed in r²SCAN+rVV10 by our DFT code.", "cubic_cell_side_angstrom": 10.847, "positions_angstrom": {"O": [[5.34, 8.72, 9.87], [1.5, 10.8, 7.1], [6.23, 0.83, 5.44], [8.43, 6.84, 4.18], [1.48, 6.53, 1.18], [4.01, 4.86, 3.36], [4.85, 5.52, 8.93], [6.48, 0.67, 2.99], [6.15, 3.01, 8.33], [2.26, 3.77, 2.03], [7.43, 7.0, 9.17], [8.2, 1.15, 7.35], [0.08, 6.66, 5.31], [2.71, 9.81, 9.3], [10.17, 9.55, 5.03], [6.29, 4.71, 0.07], [1.84, 3.67, 7.08], [4.02, 1.41, 7.02], [9.87, 0.29, 1.81], [3.48, 0.94, 0.26], [10.7, 0.27, 9.62], [8.26, 10.07, 10.46], [5.14, 2.82, 4.47], [3.65, 1.66, 2.69], [0.07, 5.45, 7.79], [6.55, 5.74, 2.51], [6.52, 2.85, 2.02], [2.71, 6.25, 6.78], [8.8, 7.89, 0.67], [4.52, 4.1, 6.56], [2.63, 8.95, 1.15], [10.64, 8.19, 2.41], [9.91, 9.7, 7.74], [5.07, 7.84, 7.35], [8.75, 1.68, 9.88], [0.2, 5.35, 2.99], [8.82, 7.38, 6.89], [8.19, 3.97, 3.45], [5.87, 0.36, 0.11], [10.5, 5.96, 10.25], [9.2, 2.97, 1.3], [1.0, 8.18, 7.49], [0.26, 3.11, 10.06], [2.34, 2.05, 5.09], [6.66, 5.87, 7.08], [1.36, 10.17, 3.33], [6.91, 9.05, 5.67], [1.09, 1.65, 0.95], [4.19, 9.81, 4.56], [6.42, 7.84, 1.07], [7.35, 9.45, 8.31], [2.6, 4.43, 10.2], [4.36, 3.09, 0.45], [10.82, 1.99, 6.89], [8.3, 9.31, 3.04], [4.54, 10.24, 2.06], [1.97, 4.66, 4.55], [8.9, 5.82, 1.9], [6.01, 8.2, 3.39], [0.4, 8.62, 10.19], [7.22, 3.2, 5.78], [8.79, 1.64, 4.61], [10.02, 4.18, 5.46], [8.78, 3.86, 7.9], [2.28, 1.89, 8.98], [8.51, 4.55, 10.28], [5.07, 6.39, 5.08], [3.1, 7.43, 3.33], [4.06, 6.14, 1.27]], "Ta": [[5.18, 1.37, 1.43], [4.61, 6.03, 6.9], [10.73, 7.38, 0.54], [5.51, 2.5, 6.66], [1.23, 5.21, 6.28], [10.23, 9.82, 3.13], [2.09, 5.52, 2.63], [10.16, 4.44, 9.19], [5.0, 6.52, 3.21], [9.15, 2.5, 6.37], [10.35, 8.22, 6.35], [10.11, 1.57, 0.4], [2.1, 1.73, 7.02], [3.31, 3.05, 3.84], [8.8, 0.05, 8.82], [1.01, 9.76, 8.64], [2.39, 2.52, 10.72], [2.99, 9.36, 2.92], [7.79, 4.31, 1.35], [9.52, 5.33, 4.02], [7.09, 2.32, 3.99], [7.81, 7.56, 2.39], [4.33, 4.96, 10.71], [7.16, 8.51, 10.28], [5.99, 10.08, 4.34], [6.97, 7.94, 7.2]], "Zr": [[6.99, 4.8, 8.84], [4.03, 9.84, 10.79]]}}, "density": {"method": "The volume that VASP's r²SCAN+rVV10 gave after the learned potential's quench.", "known_error": "It was 4% from the measured density (root mean square) in 45 oxide glasses and dense films.", "g_per_cm3": 7.79}, "thermal_conductivity": {"method": "Calculated by the harmonic theory of Allen and Feldman, in r²SCAN+rVV10 without spin, by our plane-wave PAW DFT code. That relaxed the cell's atoms again at its volume, to 0.003 eV/Å, and found its force constants by perturbation theory, at 500 eV and Γ. They were interpolated to 4×4×4 wavevectors, with the long-ranged forces of the Born charges. A mode's diffusivity sums its couplings to the others by the heat flux, and we gave that sum's delta function a Gaussian's standard deviation of 1.2 meV, which is four spacings of the lower half of the modes. The modes have Bose–Einstein statistics, and the structure is frozen at every temperature. Anharmonicity, the long free paths of sound waves, any electrons' heat and a film's interfaces are left out.", "known_error": "It usually reads low, and it failed its check on films. For about 55 bulk oxide glasses at room temperature, it gave a median 0.8 of the measured value, and 0.65 to 1.1 for eight in ten. About a quarter of those were measured as diffusivities, which we multiplied by our own heat capacities. For 19 oxide and nitride films the median was 0.8 too, but that range was 0.5 to 1.6, and it predicted the changes between one laboratory's films no better than assuming none. In–Zn and In–Ga–Zn oxides read 0.45 to 0.75, and no oxide of Hf or Zr could be checked. Other temperatures are nearly unchecked, and the cold values can be much lower still, as Si₃N₄'s was at 100 K.", "cautions": ["Some of these results are doubtful; see the notes after them."], "at_300_k_w_per_m_k": 0.714, "along_x_y_and_z_at_300_k_w_per_m_k": [0.72, 0.668, 0.754], "by_temperature_w_per_m_k": {"100 K": 0.361, "150 K": 0.492, "200 K": 0.589, "250 K": 0.66, "300 K": 0.714, "400 K": 0.784, "500 K": 0.825, "600 K": 0.85}, "notes_on_the_results": {"cautions": ["In this cell, some interpolated modes away from Γ are imaginary, and are left out."]}}, "dielectric_response": {"method": "Perturbation theory in r²SCAN+rVV10 by our DFT code, on a shifted 2×2×2 mesh, with the ions' part from the harmonic modes at Γ. One soft mode can dominate that part in a cell.", "known_error": "These weren't themselves checked against measurements. In 356 oxide cells both constants were a median 2% above those of a method in VASP, whose static constant erred by about 25% against measured oxides. That one was 1.6 to 1.8 times too high for five of nine films with much La or Zr, and only 0.4 to 0.6 of the four highest measured constants, those of Nb₂O₅, SrTa₂O₆, LaLuO₃ and a bismuth borate.", "electronic_dielectric_constant": 4.52, "static_dielectric_constant": 23.0, "mean_born_charges_e": {"O": -2.52, "Ta": 6.28, "Zr": 5.24}}, "run_times": ["r²SCAN+rVV10 relaxation, perturbation theory with a field and Allen–Feldman sums in our DFT code (97 atoms): 487 s on 16 vCPUs (AMD EPYC)."]}